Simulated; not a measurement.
{"formula": "Sb2O3", "space_group": "P2_12_12_1", "property": "Bader charges", "method": {"name": "r²SCAN, with Bader's analysis of the density", "program": "our DFT code", "known_error": "In our tests on over 100 crystals, our DFT code's and VASP's mean charges of an element differed by 0.01 e in the median, and by about 0.3 e at most, in perchlorates, where our DFT code's match a calculation with all the electrons."}, "notes": ["A Bader charge is not an oxidation state: in a salt it's usually smaller, and in an alloy it also counts how the atoms share the space.", "Our own script averages the atoms' charges, and gives any maximum of the density on a bond between two like atoms of a non-metal or metalloid to those atoms.", "The values leave out spin–orbit coupling.", "The remaining notes are on the crystal's structure and ground state.", "The measured crystal that matches it was made under high pressure, and may be only metastable at normal pressure.", "A real form can lie above another if it is made at high pressure or temperature. DFT can also misrank two forms, as r²SCAN puts rutile above anatase, and hcp Co above bcc.", "The gap in r²SCAN is typically 20 to 30% too narrow, by our tests."], "caution": "The crystal's structure or ground state is in some doubt; see the notes after the results.", "structure": {"cell": {"a": 7.611, "b": 7.719, "c": 11.809}, "sites": [["Sb", "4a", 0.0078, 0.012, 0.243], ["Sb", "4a", 0.0377, 0.566, 0.7617], ["Sb", "4a", 0.222, 0.2905, 0.485], ["Sb", "4a", 0.2312, 0.2421, 0.0168], ["O", "4a", 0.0146, 0.3598, 0.3922], ["O", "4a", 0.0654, 0.6848, 0.614], ["O", "4a", 0.0612, 0.2188, 0.1432], ["O", "4a", 0.1358, 0.7649, 0.8504], ["O", "4a", 0.1556, 0.4831, 0.9905], ["O", "4a", 0.2555, 0.4275, 0.7474]], "relaxed_in": "r²SCAN", "starting_structure": "a measured one from the Crystallography Open Database"}, "values": {"mean_charges_e": {"Sb": 1.96, "O": -1.3}, "mean_basin_volumes_Å3": {"Sb": 20.9, "O": 15.0}}, "ground_state": {"method": "r²SCAN", "program": "our DFT code", "energy_above_hull_meV_per_atom": 33, "magnetic_order": "none"}, "notes_on_the_results": {"notes": ["The remaining notes are on the crystal's structure and ground state.", "Its volume ends 5% larger than in the measured structure from which it began, which is beyond the usual error.", "The crystal lies 33 meV per atom above another structure of this formula, a measured one (COD 9007609) in space group Fd-3m, made of separate Sb₄O₆ molecules."]}, "run_times": {"this_property": ["Our DFT code, r²SCAN single point with Bader charges (40 atoms, 72 k-points): 49 s on 16 vCPUs (AMD EPYC)."]}}